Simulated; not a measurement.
{"formula": "TaVO4", "space_group": "Cmmm", "property": "infrared spectrum", "method": {"name": "r²SCAN+U (U = 1 eV on V), from the harmonic vibrations at Γ and the Born charges, with those charges from Berry phases, and with the electronic permittivity in HSE06", "program": "dft", "known_error": "In our tests of r²SCAN on 200 measured infrared and Raman lines of 41 crystals, half of the frequencies were within 1.6% and nine in ten within 7%, soft ones worst, but no intensity was compared with a measurement; none of those tests was on a magnet."}, "notes": ["In our tests HSE06's electronic permittivity was 5% below the measured one in MnO, and 7 to 25% below PBEsol+U's in four oxides.", "By symmetry, the optical modes are 2Ag + 2B1g + B2g + B3g, seen in Raman spectra alone; and 3B1u + 3B2u + 3B3u, seen in infrared spectra alone.", "Only a few kinds of bond are examined in naming a mode's motion, so it may also stretch others.", "The magnetic order has less symmetry than the atoms, and the modes are averaged over its domains, so any splitting that it causes is left out.", "The lines are at their harmonic, transverse frequencies. Stability away from Γ wasn't calculated. Intensities are areas, averaged over directions and for a mole of the formula as it's written. A relative one has the largest as 100, and is null where symmetry forbids the line. Brackets give the direction of the field that is absorbed. Only the main shares of the kinetic energy are given.", "The values leave out spin–orbit coupling.", "The remaining notes are on the crystal's structure and ground state.", "In our tests on oxides, the gap in r²SCAN with a U missed measured ones by 0.5 eV on average, and was about as often too wide as too narrow.", "r²SCAN+U can choose the wrong magnetic order, or give one to a crystal that really has none.", "With a U, an order of the d orbitals can distort a crystal far more than it really does."], "caution": "The crystal's structure or ground state is in some doubt; see the notes after the results.", "values": {"infrared_active_lines": 9, "strongest_line_cm-1": 306, "its_intensity_km_per_mol": 2362, "total_intensity_km_per_mol": 8900, "highest_polar_longitudinal_frequency_cm-1": 829, "lines": [{"frequency_cm-1": 75, "symmetry": "B1u (∥ c)", "relative_intensity": 36, "raman_active": false, "kinetic_energy": "Ta 38%, O 35%, V 27%"}, {"frequency_cm-1": 146, "symmetry": "B1g", "relative_intensity": null, "raman_active": true, "kinetic_energy": "O 100%"}, {"frequency_cm-1": 262, "symmetry": "B3u (∥ a)", "relative_intensity": 75, "raman_active": false, "kinetic_energy": "O 81%"}, {"frequency_cm-1": 272, "symmetry": "B2u (∥ b)", "relative_intensity": 1, "raman_active": false, "kinetic_energy": "O 45%, Ta 30%, V 25%"}, {"frequency_cm-1": 306, "symmetry": "B1u (∥ c)", "relative_intensity": 100, "raman_active": false, "kinetic_energy": "O 56%, V 44%", "motion": "stretches Ta–O and V–O"}, {"frequency_cm-1": 328, "symmetry": "B2u (∥ b)", "relative_intensity": 43, "raman_active": false, "kinetic_energy": "V 57%, O 43%", "motion": "stretches V–O"}, {"frequency_cm-1": 345, "symmetry": "B3u (∥ a)", "relative_intensity": 0, "raman_active": false, "kinetic_energy": "V 73%, Ta 24%"}, {"frequency_cm-1": 377, "symmetry": "B2g", "relative_intensity": null, "raman_active": true, "kinetic_energy": "O 100%", "motion": "stretches V–O"}, {"frequency_cm-1": 424, "symmetry": "B1g", "relative_intensity": null, "raman_active": true, "kinetic_energy": "O 100%"}, {"frequency_cm-1": 433, "symmetry": "B1u (∥ c)", "relative_intensity": 0, "raman_active": false, "kinetic_energy": "O 88%", "motion": "stretches V–O"}, {"frequency_cm-1": 480, "symmetry": "B2u (∥ b)", "relative_intensity": 41, "raman_active": false, "kinetic_energy": "O 90%", "motion": "stretches Ta–O and V–O"}, {"frequency_cm-1": 519, "symmetry": "B3u (∥ a)", "relative_intensity": 80, "raman_active": false, "kinetic_energy": "O 95%", "motion": "stretches Ta–O and V–O"}, {"frequency_cm-1": 521, "symmetry": "B3g", "relative_intensity": null, "raman_active": true, "kinetic_energy": "O 100%", "motion": "stretches Ta–O"}, {"frequency_cm-1": 629, "symmetry": "Ag", "relative_intensity": null, "raman_active": true, "kinetic_energy": "O 100%", "motion": "stretches Ta–O and V–O"}, {"frequency_cm-1": 818, "symmetry": "Ag", "relative_intensity": null, "raman_active": true, "kinetic_energy": "O 100%", "motion": "stretches Ta–O and V–O"}]}, "structure": {"cell": {"a": 6.534, "b": 6.668, "c": 3.062}, "sites": [["Ta", "2a", 0, 0, 0], ["V", "2c", 0.5, 0, 0.5], ["O", "4g", 0.3003, 0, 0], ["O", "4j", 0, 0.193, 0.5]], "relaxed_in": "r²SCAN+U (U = 1 eV on V)", "starting_structure": "a calculated one from the Materials Project"}, "ground_state": {"method": "r²SCAN+U", "program": "dft", "energy_above_hull_meV_per_atom": 39, "magnetic_order": "antiferromagnetic"}, "notes_on_the_results": {"notes": ["The Born charges, as means over directions and each element's atoms, are 7.15 for Ta, 4.11 for V and −2.82 for O. A line's dipole needn't follow from the mean Born charges, since their principal values run from 4.89 to 8.40 for Ta and from −4.77 to −1.08 for O.", "The remaining notes are on the crystal's structure and ground state.", "The crystal's relaxation began in space group C2/m with 24 atoms in the primitive cell, and ended within 0.03 Å of the higher symmetry of space group Cmmm.", "The crystal lies 39 meV per atom above another structure of this formula, one from the Materials Project in space group I4_1md."]}, "run_times": {"this_property": ["r²SCAN+U finite-difference Γ-point phonons with their ground state, 2 runs (12 atoms, spin-polarised): 8.2 min (168 k-points) and 27 min (640 k-points) on 16 vCPUs (Intel Xeon).", "r²SCAN+U single point with Berry-phase polarisation, 13 runs (12 atoms, 384 k-points, spin-polarised): 26 to 86 s each on 16 vCPUs, summing to 11 min.", "HSE06 single point (12 atoms, 60 k-points, spin-polarised): 11 min on 16 vCPUs (Intel Xeon).", "HSE06 DFPT permittivity and Born charges with their ground state (12 atoms, 60 k-points, further k-points of its own for the field's response, spin-polarised): 7.0 min on 32 vCPUs (Intel Xeon).", "Together these used 19 vCPU-hours."]}}